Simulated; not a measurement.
{"what": "The passage of one Si atom through monolayer h-BN with a four-atom hole (one B and its three neighbours).", "series": ["Non-metal atoms through monolayer h-BN with a four-atom hole (one B and its three neighbours) (the atom changes)", "Si atoms through openings in monolayer h-BN (the opening changes)"], "method": "Plane-wave PAW DFT in VASP 6.6.1, with Gaussian smearing of 0.01 eV, and a correction of the energy for the cell's dipole. Structures, and every value that names no other method, are from r²SCAN+rVV10 on Γ alone, at its own lattice constant. Structures, paths and vibrations are on quicker settings (450 eV, coarser grids and softer datasets), and the values under energies are single points at 500 eV. At each minimum and top the next lower total moment was tried too. So was the next higher, if the free guest and the empty sheet have that much, if moments were opposed, or if the gap for turning a spin was under 1.2 eV. Where a low-lying state had two or more unpaired electrons on separate atoms, one start with those opposed was tried as well. The values of HSE06+D3(BJ), rev-vdW-DF2, RPBE+D3(0) are single points at those structures, from r²SCAN+rVV10's lowest spin state and any of another total within 0.4 eV, and not their own minima or saddles. D3 is added by the library dftd3, with no three-body term. The periodic cell is neutral, with one guest, and the sheet free-standing, with no substrate or field. Spin is collinear, with no spin–orbit coupling. Energies are static, with no zero-point or thermal terms, except where they say so.", "search": "The learned potential PET-MAD-S 1.6 proposed the structures: it dropped the atom on up to ten spots of each face (or of one, where they're alike) and put it at 16 random places in the sheet, all within 3.1 Å of the defect's middle, and relaxed 5 ways through, of which 2 had their minima relaxed in DFT. The minima and tops given here were then relaxed in r²SCAN+rVV10, with every atom free and the cell fixed, by our own optimiser. A hop's images were roughly relaxed across it, each with a spring to its proposed place, and its saddle was then converged with no spring. A saddle's order was tested only in the guest's own vibrations. The atom was also dropped into the widest channel in r²SCAN+rVV10 itself, and straight over the potential's best landing if that lay within the sheet and no other drop had reached it. The potential disfavours an unbonded atom, so DFT also tried it in the widest straight channel, which promised no lower way. The path is the lowest over all those hops, which may be joined through copies by symmetry. Hops that looked far lower than the highest weren't climbed. No path was tried on which the atom stays behind in place of one of the sheet's, or carries one away, so a lower route may exist.", "lab_check": "This kind missed its only measured barrier: r²SCAN+rVV10 gives 4.2 eV for H through flat graphene, four times the 1.0 eV that one lab infers for it (Sun et al., arXiv:1912.09220), perhaps of another process. H's binding to graphene is within 3% of a value inferred from its lifetime on graphite, and Si's bond in graphene's vacancy within 4% of its imaged length. Six of seven observed sites or moments are right. The exception is H on h-BN, which is seen on B in a thin film, and here rests unbonded. Nothing is checked for the chalcogenides, or for a barrier at a defect.", "known_errors": "The search can miss a lower path or minimum. Two random cases that were searched again, harder and from another seed, gave the same within 1 meV, which is too few to say how often. The cell's size is still untested for atoms. The other functionals are at the main one's lattice constant, so part of their spread is strain. In graphene and h-BN, RPBE gains about 0.8 eV for each Å by which the sheet's bonds lengthen in all, which can be most of a low barrier, and rev-vdW-DF2 a third of that. ", "definitions": "A minimum counts if the guest has pulled none of the sheet's atoms from its place and lies within 3.9 Å of the defect's axis, or else only where no other was found. A landing is the lowest such one that an atom dropped from that side relaxed into, which can lie within the sheet, or any lower one on the paths at over 0.5 Å from the middle on that side, if the way from there has the same top. A barrier is the path's top over that landing, so it leaves out the energy to get away again afterwards. The binding energy is the free atom's and the empty sheet's, less that of the deepest minimum that counts, which needn't lie on the path. A height is over the sheet's middle plane, as that lies about the atom. ", "empty_sheet": {"cell": "B35N33", "lattice_constant_A": 2.498, "faces_are_alike": true, "widest_straight_channel_radius_to_the_nuclei_A": 2.34, "buckling_A": 0.0, "cell_moment_muB": 0, "gap_between_the_cells_levels_at_Γ_eV": {"r²SCAN+rVV10": 4.22, "HSE06+D3(BJ)": 4.97}, "about": "It was relaxed from the lowest form that an earlier search, in our DFT code, had found from starts near the plain cut. One whose atoms have hopped to other sites could be lower.", "largest_move_as_the_opening_relaxed_A": 0.27}, "free_atom_moment_muB": {"r²SCAN+rVV10": 2.0, "HSE06+D3(BJ)": 2.0, "rev-vdW-DF2": 2.0, "RPBE+D3(0)": 2.0}, "outcome": "In r²SCAN+rVV10 the top lies 1.2 eV under the free atom, so the barrier and any rate are only those of moving between two bound sites, and not of getting free. In r²SCAN+rVV10 the opening holds the atom 2.0 eV more tightly than the perfect sheet's face does, so getting away costs more than passing.", "energies": {"barrier_from_above_eV": {"r²SCAN+rVV10": 1.52, "HSE06+D3(BJ)": 1.63, "rev-vdW-DF2": 1.54, "RPBE+D3(0)": 1.52}, "binding_energy_eV": {"r²SCAN+rVV10": 2.73, "HSE06+D3(BJ)": 2.84, "rev-vdW-DF2": 2.64, "RPBE+D3(0)": 2.41}, "top_over_the_free_atom_eV": {"r²SCAN+rVV10": -1.21, "HSE06+D3(BJ)": -1.21, "rev-vdW-DF2": -1.1, "RPBE+D3(0)": -0.89}, "deepest_minimum_over_an_adatom_on_the_perfect_sheet_eV": {"r²SCAN+rVV10": -1.99, "HSE06+D3(BJ)": -2.06, "rev-vdW-DF2": -1.87, "RPBE+D3(0)": -1.76}, "top_over_an_adatom_on_the_perfect_sheet_eV": {"r²SCAN+rVV10": -0.47, "HSE06+D3(BJ)": -0.43, "rev-vdW-DF2": -0.33, "RPBE+D3(0)": -0.23}}, "agreement": {"barrier_from_above": "The 4 functionals span 0.11 eV (7% of r²SCAN+rVV10's value), and agree on the sign.", "binding_energy": "The 4 functionals span 0.43 eV (16% of r²SCAN+rVV10's value), and agree on the sign.", "top_over_the_free_atom": "The 4 functionals span 0.32 eV (26% of r²SCAN+rVV10's value), and agree on the sign."}, "the_guest's_vibrations_per_cm": {"about": "Harmonic, and negative where imaginary. The sheet is held still, so the top's lowest, which is taken as the one along the path, can be real. Those under about 100, or 200 for H, are within the noise.", "at_the_landing_from_above": [124, 357, 370], "at_the_top": [81, 255, 422]}, "what_zero_point_energy_would_add_to_the_barrier_eV": -0.01, "rates": {"about": "Passages a second of an atom at the upper landing, by harmonic transition-state theory with no tunnelling: the prefactor times exp(−barrier/kT). The prefactor has only the guest's own vibrations and zero-point energy, with the sheet held still and soft or imaginary modes taken as at least 50 cm⁻¹, so it's rough, by a factor of ten or more. It leaves out getting away on the far side, and the atom's leaving, pairing or etching the sheet by easier ways.", "at_25_C": {"log10_of_the_prefactor_per_s": 12.7, "log10_of_the_rate_per_s": {"r²SCAN+rVV10": -13.0, "HSE06+D3(BJ)": -14.9, "rev-vdW-DF2": -13.4, "RPBE+D3(0)": -13.0}, "spread_in_decades": 1.9}, "at_400_C": {"log10_of_the_prefactor_per_s": 12.7, "log10_of_the_rate_per_s": {"r²SCAN+rVV10": 1.3, "HSE06+D3(BJ)": 0.5, "rev-vdW-DF2": 1.1, "RPBE+D3(0)": 1.3}, "spread_in_decades": 0.8}}, "landing_from_above": {"height_A": 1.56, "nearest_neighbours_A": {"B": [1.99, 1.99]}, "moment_in_the_guest's_paw_sphere_muB": 0.0, "guest_bader_charge_e": 0.99, "largest_move_of_a_sheet_atom_A": 0.62, "sheet_bonds_opened": ["B–B from 2.00 to 2.67 Å"], "cell_moment_muB": 0, "gap_between_the_cells_levels_at_Γ_eV": {"r²SCAN+rVV10": 1.89, "HSE06+D3(BJ)": 2.71}}, "top_of_the_path": {"height_A": 0.41, "nearest_neighbours_A": {"B": [1.99, 2.17]}, "moment_in_the_guest's_paw_sphere_muB": 0.0, "guest_bader_charge_e": 0.56, "largest_move_of_a_sheet_atom_A": 1.05, "sheet_bonds_opened": ["B–B from 2.00 to 2.82 Å", "B–B from 2.00 to 2.69 Å"], "cell_moment_muB": 0, "gap_between_the_cells_levels_at_Γ_eV": {"r²SCAN+rVV10": 1.79, "HSE06+D3(BJ)": 2.3}, "energy_of_deforming_the_sheet_alone_eV": 5.16}, "held_in_the_widest_channel": {"about": "In r²SCAN+rVV10 on the quicker settings, with the atom held at the height at which that is narrowest, and all else roughly relaxed on a spring. It needn't be a minimum or a saddle.", "over_the_free_atom_eV": -0.01}, "path": {"about": "From above to below, in r²SCAN+rVV10 on the quicker settings. Energies count from the landing from above, and the images' include the smearing's entropy. Images are only roughly relaxed, on springs, and can lie a few per cent over a saddle. Of two humps in a hop that mirror each other only one was climbed.", "steps": [{"minimum_eV": 0.0, "height_A": 1.56, "nearest_neighbours_A": {"B": [1.99, 1.99]}}, {"hop": "climbed", "top_eV": 1.52, "images_height_A": [1.56, 1.27, 0.95, 0.65, 0.41, -0.22, -0.72, -0.97, -1.28, -1.56], "images_eV": [0.0, 0.15, 0.67, 1.25, 1.52, 1.43, 1.14, 0.66, 0.15, 0.0], "images_cell_moment_muB": [0.0, 0.0, 0.0, 0.0, 0.0, 0.0, 0.0, 0.0, 0.0, 0.0]}, {"minimum_eV": 0.0, "height_A": -1.56, "nearest_neighbours_A": {"B": [1.99, 1.99]}}], "crosses_this_far_from_the_axis_A": 0.6, "higher_paths_tops_eV": [2.7]}, "structures": {"about": "Cartesian positions in Å, from r²SCAN+rVV10, of the guest and then of 24 of the sheet's atoms about its way.", "cell": [[14.99, 0.0, 0.0], [-7.495, 12.982, 0.0], [0.0, 0.0, 14.0]], "empty": ["B -1.00 2.12 0.00", "B -2.47 4.29 0.00", "N -1.22 3.57 0.00", "B 1.34 -1.93 0.00", "N 2.48 -2.84 0.00", "B 2.34 -0.20 0.00", "N 3.70 -0.73 0.00", "B 1.00 2.12 0.00", "N 2.26 1.31 0.00", "B 0.00 4.33 0.00", "N 1.22 3.57 0.00", "B 3.75 -2.17 0.00", "B 4.95 -0.01 0.00", "B 3.61 2.08 0.00", "B 2.47 4.29 0.00", "N -3.70 -0.73 0.00", "B -3.75 -2.17 0.00", "N -2.48 -2.84 0.00", "B -2.34 -0.20 0.00", "B -3.61 2.08 0.00", "N -2.26 1.30 0.00", "B 0.00 -4.17 0.00", "B -1.34 -1.93 0.00", "N 0.00 -2.61 0.00"], "landing_from_above": ["Si 0.00 1.33 1.79", "B -1.34 2.09 0.52", "B -2.50 4.30 0.15", "N -1.27 3.55 0.36", "B 1.35 -1.91 0.04", "N 2.49 -2.82 0.01", "B 2.44 -0.16 0.00", "N 3.75 -0.74 -0.13", "B 1.34 2.09 0.52", "N 2.46 1.32 0.03", "B 0.00 4.27 0.34", "N 1.27 3.55 0.36", "B 3.78 -2.18 -0.07", "B 5.00 -0.01 -0.19", "B 3.72 2.10 -0.08", "B 2.50 4.30 0.15", "N -3.75 -0.74 -0.14", "B -3.78 -2.18 -0.08", "N -2.49 -2.82 0.01", "B -2.44 -0.16 0.00", "B -3.72 2.10 -0.08", "N -2.46 1.32 0.03", "B 0.00 -4.15 0.03", "B -1.35 -1.91 0.04", "N 0.00 -2.58 0.05"], "top_of_the_path": ["Si 0.32 0.49 0.59", "B -1.18 1.90 -0.09", "B -2.43 4.21 -0.03", "N -1.18 3.41 0.05", "B 1.10 -2.01 0.18", "N 2.38 -2.74 0.16", "B 2.55 0.25 0.31", "N 3.70 -0.62 0.05", "B 1.49 2.08 0.78", "N 2.82 1.53 0.87", "B 0.04 4.18 0.27", "N 1.32 3.52 0.53", "B 3.67 -2.07 0.07", "B 5.00 0.05 0.02", "B 3.96 2.25 0.48", "B 2.55 4.31 0.40", "N -3.81 -0.80 -0.32", "B -3.86 -2.22 -0.25", "N -2.58 -2.88 -0.21", "B -2.48 -0.25 -0.27", "B -3.69 2.05 -0.26", "N -2.45 1.23 -0.25", "B -0.06 -4.19 -0.09", "B -1.47 -1.97 -0.16", "N -0.14 -2.67 -0.05"]}, "run_times": ["r²SCAN+rVV10 relaxations of the perfect sheet's unit in VASP, at eight lattice constants (2 atoms): 412 s on 8 vCPUs (AMD EPYC).", "r²SCAN+rVV10 relaxation in VASP, with any trials of other spin states, 6 runs (68 to 69 atoms): 303 to 10,748 s each on 16 vCPUs (AMD EPYC).", "a search for resting places and paths, by the learned potential PET-MAD-S 1.6 (69 atoms): 252 s on 8 vCPUs (AMD EPYC).", "r²SCAN+rVV10 relaxation of one image across its path, in VASP, 16 runs (69 atoms): 595 to 3,833 s each on 16 vCPUs (AMD EPYC, Intel Xeon).", "r²SCAN+rVV10 search for a saddle in VASP, with the guest's vibrations and any trials of other spin states there, 2 runs (69 atoms): 1,245 to 3,270 s each on 16 vCPUs (AMD EPYC).", "r²SCAN+rVV10 search for the lowest crossing of two spin states, in VASP (69 atoms): 11,146 s on 16 vCPUs (AMD EPYC).", "single points in VASP, with any trials of other spin states, by r²SCAN+rVV10, rev-vdW-DF2, RPBE+D3(0), 3 runs (68 to 69 atoms): 422 to 1,770 s each on 16 vCPUs (AMD EPYC).", "single points in VASP, with any trials of other spin states, by r²SCAN+rVV10, HSE06+D3(BJ), 3 runs (68 to 69 atoms): 208 to 931 s each on 32 vCPUs (AMD EPYC, Intel Xeon).", "single points in VASP, with any trials of other spin states, by r²SCAN+rVV10 (68 atoms): 221 s on 16 vCPUs (AMD EPYC).", "the guest's vibrations by finite differences, in r²SCAN+rVV10, in VASP (69 atoms): 376 s on 16 vCPUs (AMD EPYC).", "single points in VASP, with any trials of other spin states, by r²SCAN+rVV10, rev-vdW-DF2, RPBE+D3(0) (1 atoms): 586 s on 8 vCPUs (AMD EPYC).", "single points in VASP, with any trials of other spin states, by r²SCAN+rVV10, HSE06+D3(BJ) (1 atoms): 366 s on 8 vCPUs (AMD EPYC).", "single points in VASP, with any trials of other spin states, by r²SCAN+rVV10 (1 atoms): 328 s on 8 vCPUs (AMD EPYC)."]}